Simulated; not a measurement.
{"pair": "Mg–Sr", "atomic_numbers": [12, 38], "series": ["Short-range repulsion between Mg and another atom", "Short-range repulsion between Sr and another atom"], "about": "The energy of two neutral atoms as they're pushed together, over that of the separate atoms in the same method. It sets how an ion scatters and slows in plasma etching, sputtering and implantation. Each value is that of the lowest electronic state found with the nuclei at rest. A real collision can be too fast to stay in that state, and can eject electrons, and in a solid the neighbours change the last few eV.", "method": "All-electron calculations in PySCF, spin-unrestricted, with scalar relativity (spin-free X2C), Gaussian nuclei, density fitting and no spin–orbit coupling. The basis is Dyall's uncontracted all-electron triple-zeta one, to which we added even-tempered diffuse functions, and d and f functions in its gaps. It has no counterpoise correction. Of the functionals, r²SCAN is the main one, and only ωB97M-V has a term for dispersion.", "search": "At each distance r²SCAN searched the spins and the numbers of filled σ, π, δ and φ orbitals, in the like double-zeta basis, with real orbitals and the symmetry C2v. It moved one electron at a time, tried the neighbouring distances' configurations and orbitals, and tried opposite spins on the two atoms. The other methods ranked up to twelve of its configurations within 2 eV of its lowest, in that basis. Its own lowest few and each of theirs were then run in the triple-zeta basis, where each method gives its lowest. They all start from r²SCAN's orbitals, so they can miss a state that it puts higher or lacks, as where Hartree–Fock would part the two spins further, or slide into another of the same symmetry. No solution's stability was tested, so one may be a saddle point, and too high. For each free atom, up to eight within 2 eV were run in every method. A d-block atom was also run from every high-spin filling of its s and d orbitals, and of their hybrids. Under about 100 eV, Hartree–Fock then made a like search of its own for the pair, and gives the lower of its two results. MP2 and CCSD(T) weren't run on that search's states.", "correlated_methods": "CCSD(T) is unrestricted MP2 in the triple-zeta basis, plus the difference between CCSD(T) and MP2 in the double-zeta one, without its highest empty orbitals. For the pair it's the lowest over the configurations that are lowest in r²SCAN, ωB97M-V or MP2. A run with an amplitude over 0.6 has broken down, and isn't counted, for the pair or for an atom. CCSD(T) also needs the same Hartree–Fock determinant in both bases. So under 100 eV it isn't given where a jump in the difference between their MP2 correlation energies suggests otherwise, as at about 0.2% of points. MP2 and CCSD(T) correlate the outer 30 of the 50 electrons, and are given only at distances where a gap still lies between those and the rest. In MP2 tests of four heavy pairs that freeze shallow shells, that raised the repulsion by up to 4% at 20 to 110 eV, and by up to 16% at a few eV.", "formulas": "ZBL, Kr–C and Molière aren't calculations of this pair. They're the general screened Coulomb formulas that simulators of sputtering and implantation use, with the last two on Firsov's screening length, as in SDTrimSP's manual (Mutzke et al., report IPP 2019-02).", "numerical_checks": "A sample of 89 pairs was searched again, about twice as widely. Atoms with open d shells are the hardest to search, and there is one such atom in 39 of those pairs, and two in 14. Of the sample's 1845 distances, the second search was over 0.05 eV lower at 5 (at worst by 0.08 eV, for Mg–La at 2.2 Å, or 4% of its energy of 2.11 eV), and the first at 4 (at worst by 0.12 eV, for Br–Zr at 2 Å, or 7.1% of its energy of -1.67 eV). At 24 test geometries of 12 pairs, a much finer grid, exact integrals on the same density, and dropping fewer nearly dependent functions each moved r²SCAN's repulsion by at most 0.004 eV, and at most 0.7%.", "lab_check": "This sort of pair hasn't been checked against measurements, which we have only for pairs of noble gases. Pairs of noble gases missed our check against 26 curves of 14 pairs, which were fitted to the scattering of fast beams between 1954 and 1974, and mostly come from one review (Leonas, Sov. Phys. Usp. 15, 266 (1973)). At the middles of those curves, from 0.4 to 78 eV, r²SCAN's closest approach is off by a mean 5.4% (the mark was 5%, the signed mean is +3.7% and the worst 13%), CCSD(T)'s by 5.4% and the ZBL formula's by 9.7%. In its changes between pairs, of a mean 0.61 Å, r²SCAN is off by 21% (the mark was a third), with the right sign in 219 of the 222 over 0.1 Å.", "doubts": ["Some of these results are doubtful; see the notes after them."], "free_atoms_in_r²SCAN": {"Mg": {"spin": 0, "highest_filled_level_eV": -4.82}, "Sr": {"spin": 0, "highest_filled_level_eV": -3.58}}, "energies_eV": [{"distance_Å": 0.2, "r²SCAN": 8664.4, "LDA": 8649.0, "PBE0": 8662.3, "ωB97M-V": 8666.4, "Hartree–Fock": 8677.1, "ZBL": 8478.4, "Kr–C": 8480.0, "Molière": 8213.4}, {"distance_Å": 0.25, "r²SCAN": 5408.6, "LDA": 5396.1, "PBE0": 5407.0, "ωB97M-V": 5410.4, "Hartree–Fock": 5420.0, "MP2": 5413.0, "CCSD(T)": 5414.3, "ZBL": 5265.0, "Kr–C": 5322.1, "Molière": 5250.7}, {"distance_Å": 0.3, "r²SCAN": 3530.7, "LDA": 3520.1, "PBE0": 3529.1, "ωB97M-V": 3531.9, "Hartree–Fock": 3539.1, "MP2": 3533.4, "CCSD(T)": 3534.2, "ZBL": 3457.9, "Kr–C": 3533.6, "Molière": 3582.9}, {"distance_Å": 0.35, "r²SCAN": 2410.3, "LDA": 2401.1, "PBE0": 2408.9, "ωB97M-V": 2411.4, "Hartree–Fock": 2417.3, "MP2": 2412.2, "CCSD(T)": 2412.9, "ZBL": 2367.3, "Kr–C": 2441.3, "Molière": 2559.6}, {"distance_Å": 0.4, "r²SCAN": 1717.7, "LDA": 1709.4, "PBE0": 1716.6, "ωB97M-V": 1718.9, "Hartree–Fock": 1724.7, "MP2": 1719.5, "CCSD(T)": 1720.1, "ZBL": 1674.0, "Kr–C": 1738.0, "Molière": 1889.9}, {"distance_Å": 0.45, "r²SCAN": 1269.2, "LDA": 1261.6, "PBE0": 1268.4, "ωB97M-V": 1270.4, "Hartree–Fock": 1276.6, "MP2": 1271.0, "CCSD(T)": 1271.8, "ZBL": 1215.2, "Kr–C": 1267.2, "Molière": 1429.6}, {"distance_Å": 0.5, "r²SCAN": 957.8, "LDA": 951.0, "PBE0": 957.3, "ωB97M-V": 959.0, "Hartree–Fock": 965.7, "MP2": 959.5, "CCSD(T)": 960.4, "ZBL": 901.3, "Kr–C": 942.4, "Molière": 1101.1}, {"distance_Å": 0.6, "r²SCAN": 549.0, "LDA": 544.9, "PBE0": 548.9, "ωB97M-V": 550.5, "Hartree–Fock": 553.4, "MP2": 550.1, "CCSD(T)": 550.5, "ZBL": 521.8, "Kr–C": 546.6, "Molière": 678.8}, {"distance_Å": 0.7, "r²SCAN": 325.3, "LDA": 322.3, "PBE0": 325.3, "ωB97M-V": 326.5, "Hartree–Fock": 328.5, "MP2": 326.0, "CCSD(T)": 326.2, "ZBL": 318.1, "Kr–C": 333.3, "Molière": 433.3}, {"distance_Å": 0.8, "r²SCAN": 206.1, "LDA": 203.6, "PBE0": 206.2, "ωB97M-V": 207.2, "Hartree–Fock": 209.2, "MP2": 207.0, "CCSD(T)": 207.1, "ZBL": 201.6, "Kr–C": 211.2, "Molière": 283.2}, {"distance_Å": 0.9, "r²SCAN": 138.9, "LDA": 136.9, "PBE0": 139.1, "ωB97M-V": 140.0, "Hartree–Fock": 142.1, "MP2": 140.0, "CCSD(T)": 140.1, "ZBL": 131.6, "Kr–C": 137.9, "Molière": 188.2}, {"distance_Å": 1.0, "r²SCAN": 97.73, "LDA": 95.96, "PBE0": 97.96, "ωB97M-V": 98.78, "Hartree–Fock": 100.6, "MP2": 98.97, "CCSD(T)": 98.98, "ZBL": 87.98, "Kr–C": 92.13, "Molière": 126.7}, {"distance_Å": 1.1, "r²SCAN": 69.81, "LDA": 68.52, "PBE0": 70.14, "ωB97M-V": 70.98, "Hartree–Fock": 72.53, "MP2": 71.05, "CCSD(T)": 71.16, "ZBL": 60.01, "Kr–C": 62.68, "Molière": 86.21}, {"distance_Å": 1.2, "r²SCAN": 49.82, "LDA": 48.62, "PBE0": 50.1, "ωB97M-V": 50.92, "Hartree–Fock": 52.39, "MP2": 51.05, "CCSD(T)": 51.04, "ZBL": 41.66, "Kr–C": 43.26, "Molière": 59.14}, {"distance_Å": 1.3, "r²SCAN": 35.31, "LDA": 34.37, "PBE0": 35.62, "ωB97M-V": 36.4, "Hartree–Fock": 37.7, "MP2": 36.52, "CCSD(T)": 36.53, "ZBL": 29.37, "Kr–C": 30.19, "Molière": 40.85}, {"distance_Å": 1.4, "r²SCAN": 25.17, "LDA": 24.49, "PBE0": 25.53, "ωB97M-V": 26.26, "Hartree–Fock": 27.33, "MP2": 26.43, "CCSD(T)": 26.37, "ZBL": 21.01, "Kr–C": 21.26, "Molière": 28.39}, {"distance_Å": 1.5, "r²SCAN": 18.18, "LDA": 17.71, "PBE0": 18.58, "ωB97M-V": 19.28, "Hartree–Fock": 20.11, "MP2": 19.5, "CCSD(T)": 19.37, "ZBL": 15.22, "Kr–C": 15.09, "Molière": 19.83}, {"distance_Å": 1.6, "r²SCAN": 13.37, "LDA": 13.08, "PBE0": 13.79, "ωB97M-V": 14.48, "Hartree–Fock": 15.09, "MP2": 14.76, "CCSD(T)": 14.58, "ZBL": 11.17, "Kr–C": 10.77, "Molière": 13.91}, {"distance_Å": 1.8, "r²SCAN": 7.714, "LDA": 7.679, "PBE0": 8.163, "ωB97M-V": 8.853, "Hartree–Fock": 9.094, "MP2": 9.177, "CCSD(T)": 8.935, "ZBL": 6.209, "Kr–C": 5.569, "Molière": 6.927}, {"distance_Å": 2.0, "r²SCAN": 4.822, "LDA": 4.928, "PBE0": 5.261, "ωB97M-V": 5.976, "Hartree–Fock": 5.985, "MP2": 6.134, "CCSD(T)": 6.028, "ZBL": 3.587, "Kr–C": 2.922, "Molière": 3.492}, {"distance_Å": 2.2, "r²SCAN": 3.218, "LDA": 3.328, "PBE0": 3.624, "ωB97M-V": 4.187, "Hartree–Fock": 4.128, "MP2": 4.165, "CCSD(T)": 4.185, "ZBL": 2.139, "Kr–C": 1.551, "Molière": 1.778}, {"distance_Å": 2.4, "r²SCAN": 2.127, "LDA": 2.15, "PBE0": 2.378, "ωB97M-V": 2.937, "Hartree–Fock": 2.762, "MP2": 2.859, "CCSD(T)": 2.866, "ZBL": 1.309, "Kr–C": 0.83, "Molière": 0.913}, {"distance_Å": 2.6, "r²SCAN": 1.324, "LDA": 1.378, "PBE0": 1.576, "ωB97M-V": 1.879, "Hartree–Fock": 1.866, "MP2": 1.853, "CCSD(T)": 1.881, "ZBL": 0.818, "Kr–C": 0.448, "Molière": 0.472}, {"distance_Å": 2.8, "r²SCAN": 0.843, "LDA": 0.698, "PBE0": 1.0, "ωB97M-V": 1.149, "Hartree–Fock": 1.312, "MP2": 1.116, "CCSD(T)": 1.142, "ZBL": 0.52, "Kr–C": 0.243, "Molière": 0.245}, {"distance_Å": 3.0, "r²SCAN": 0.484, "LDA": 0.267, "PBE0": 0.512, "ωB97M-V": 0.672, "Hartree–Fock": 0.983, "MP2": 0.633, "CCSD(T)": 0.658, "ZBL": 0.335, "Kr–C": 0.133, "Molière": 0.128}, {"distance_Å": 3.25, "r²SCAN": 0.118, "LDA": -0.038, "PBE0": 0.152, "ωB97M-V": 0.313, "Hartree–Fock": 0.533, "MP2": 0.274, "CCSD(T)": 0.299, "ZBL": 0.196, "Kr–C": 0.063, "Molière": 0.057}, {"distance_Å": 3.5, "r²SCAN": -0.067, "LDA": -0.181, "PBE0": -0.032, "ωB97M-V": 0.115, "Hartree–Fock": 0.29, "MP2": 0.083, "CCSD(T)": 0.111, "ZBL": 0.116, "Kr–C": 0.03, "Molière": 0.026}, {"distance_Å": 3.75, "r²SCAN": -0.147, "LDA": -0.232, "PBE0": -0.115, "ωB97M-V": 0.011, "Hartree–Fock": 0.164, "MP2": -0.01, "CCSD(T)": 0.02, "ZBL": 0.069, "Kr–C": 0.014, "Molière": 0.012}], "closest_approach": {"about": "The turning point of a head-on collision with that energy in the centre-of-mass frame, by interpolating each method's energies.", "values": [{"energy_eV": 1, "distance_Å": {"r²SCAN": 2.727, "LDA": 2.703, "PBE0": 2.8, "ωB97M-V": 2.854, "Hartree–Fock": 2.99, "MP2": 2.841, "CCSD(T)": 2.85, "ZBL": 2.514, "Kr–C": 2.34, "Molière": 2.373}, "formulas'_errors_in_%_of_r²SCAN's_distance": {"ZBL": -7.8, "Kr–C": -14.2, "Molière": -13.0}, "of_the_methods_but_Hartree–Fock": {"spread_in_%_of_r²SCAN's_distance": 5.5, "against_ZBL": "all stop the atoms farther apart"}}, {"energy_eV": 3, "distance_Å": {"r²SCAN": 2.235, "LDA": 2.249, "PBE0": 2.291, "ωB97M-V": 2.389, "Hartree–Fock": 2.359, "MP2": 2.376, "CCSD(T)": 2.377, "ZBL": 2.068, "Kr–C": 1.992, "Molière": 2.045}, "formulas'_errors_in_%_of_r²SCAN's_distance": {"ZBL": -7.5, "Kr–C": -10.9, "Molière": -8.5}, "of_the_methods_but_Hartree–Fock": {"spread_in_%_of_r²SCAN's_distance": 6.9, "against_ZBL": "all stop the atoms farther apart"}}, {"energy_eV": 10, "distance_Å": {"r²SCAN": 1.702, "LDA": 1.697, "PBE0": 1.718, "ωB97M-V": 1.746, "Hartree–Fock": 1.759, "MP2": 1.761, "CCSD(T)": 1.75, "ZBL": 1.637, "Kr–C": 1.622, "Molière": 1.694}, "formulas'_errors_in_%_of_r²SCAN's_distance": {"ZBL": -3.8, "Kr–C": -4.7, "Molière": -0.4}, "of_the_methods_but_Hartree–Fock": {"spread_in_%_of_r²SCAN's_distance": 3.8, "against_ZBL": "all stop the atoms farther apart"}}, {"energy_eV": 30, "distance_Å": {"r²SCAN": 1.348, "LDA": 1.34, "PBE0": 1.351, "ωB97M-V": 1.359, "Hartree–Fock": 1.371, "MP2": 1.36, "CCSD(T)": 1.36, "ZBL": 1.294, "Kr–C": 1.302, "Molière": 1.385}, "formulas'_errors_in_%_of_r²SCAN's_distance": {"ZBL": -4.0, "Kr–C": -3.4, "Molière": 2.7}, "of_the_methods_but_Hartree–Fock": {"spread_in_%_of_r²SCAN's_distance": 1.5, "against_ZBL": "all stop the atoms farther apart"}}, {"energy_eV": 100, "distance_Å": {"r²SCAN": 0.993, "LDA": 0.988, "PBE0": 0.994, "ωB97M-V": 0.996, "Hartree–Fock": 1.002, "MP2": 0.997, "CCSD(T)": 0.997, "ZBL": 0.968, "Kr–C": 0.979, "Molière": 1.061}, "formulas'_errors_in_%_of_r²SCAN's_distance": {"ZBL": -2.6, "Kr–C": -1.4, "Molière": 6.8}, "of_the_methods_but_Hartree–Fock": {"spread_in_%_of_r²SCAN's_distance": 0.9, "against_ZBL": "all stop the atoms farther apart"}}, {"energy_eV": 300, "distance_Å": {"r²SCAN": 0.717, "LDA": 0.715, "PBE0": 0.717, "ωB97M-V": 0.718, "Hartree–Fock": 0.719, "MP2": 0.717, "CCSD(T)": 0.717, "ZBL": 0.712, "Kr–C": 0.722, "Molière": 0.786}, "formulas'_errors_in_%_of_r²SCAN's_distance": {"ZBL": -0.6, "Kr–C": 0.8, "Molière": 9.7}, "of_the_methods_but_Hartree–Fock": {"spread_in_%_of_r²SCAN's_distance": 0.4, "against_ZBL": "all stop the atoms farther apart"}}, {"energy_eV": 1000, "distance_Å": {"r²SCAN": 0.4923, "LDA": 0.4911, "PBE0": 0.4922, "ωB97M-V": 0.4926, "Hartree–Fock": 0.4938, "MP2": 0.4927, "CCSD(T)": 0.4928, "ZBL": 0.4822, "Kr–C": 0.4897, "Molière": 0.519}, "formulas'_errors_in_%_of_r²SCAN's_distance": {"ZBL": -2.1, "Kr–C": -0.5, "Molière": 5.5}, "of_the_methods_but_Hartree–Fock": {"spread_in_%_of_r²SCAN's_distance": 0.3, "against_ZBL": "all stop the atoms farther apart"}}, {"energy_eV": 3000, "distance_Å": {"r²SCAN": 0.3207, "LDA": 0.3202, "PBE0": 0.3206, "ωB97M-V": 0.3207, "Hartree–Fock": 0.321, "MP2": 0.3207, "CCSD(T)": 0.3208, "ZBL": 0.3182, "Kr–C": 0.3216, "Molière": 0.3257}, "formulas'_errors_in_%_of_r²SCAN's_distance": {"ZBL": -0.8, "Kr–C": 0.3, "Molière": 1.6}, "of_the_methods_but_Hartree–Fock": {"spread_in_%_of_r²SCAN's_distance": 0.2, "against_ZBL": "all stop the atoms farther apart"}}]}, "momentum_transfer_cross_section": {"about": "The classical scattering integral of 1 − cos θ over the impact area, at that energy in the centre-of-mass frame, by our own quadrature. A calculated curve counts only where it's positive, so the pair's attraction is left out. The nuclear stopping is the energy that the moving atom loses to one at rest, integrated over the impact area, and so is that area times half its loss in a head-on collision. It's for the elements' mean masses, and leaves out electronic stopping.", "values": [{"energy_eV": 100, "area_Å²": {"r²SCAN": 3.8, "LDA": 3.76, "PBE0": 3.8, "ωB97M-V": 3.83, "Hartree–Fock": 3.88, "MP2": 3.83, "CCSD(T)": 3.83, "ZBL": 3.53, "Kr–C": 3.61, "Molière": 4.2}, "formulas'_errors_in_%_of_r²SCAN's_area": {"ZBL": -7.1, "Kr–C": -4.8, "Molière": 10.4}, "nuclear_stopping": {"Mg on Sr": {"energy_in_the_laboratory_eV": 128, "eV_Å²": {"r²SCAN": 165.0, "ZBL": 153.0}}, "Sr on Mg": {"energy_in_the_laboratory_eV": 461, "eV_Å²": {"r²SCAN": 595.0, "ZBL": 553.0}}}}, {"energy_eV": 300, "area_Å²": {"r²SCAN": 2.03, "LDA": 2.01, "PBE0": 2.03, "ωB97M-V": 2.03, "Hartree–Fock": 2.05, "MP2": 2.03, "CCSD(T)": 2.03, "ZBL": 1.98, "Kr–C": 2.04, "Molière": 2.42}, "formulas'_errors_in_%_of_r²SCAN's_area": {"ZBL": -2.2, "Kr–C": 0.6, "Molière": 19.3}, "nuclear_stopping": {"Mg on Sr": {"energy_in_the_laboratory_eV": 383, "eV_Å²": {"r²SCAN": 264.0, "ZBL": 258.0}}, "Sr on Mg": {"energy_in_the_laboratory_eV": 1382, "eV_Å²": {"r²SCAN": 952.0, "ZBL": 931.0}}}}, {"energy_eV": 1000, "area_Å²": {"r²SCAN": 0.983, "LDA": 0.978, "PBE0": 0.982, "ωB97M-V": 0.984, "Hartree–Fock": 0.987, "MP2": 0.983, "CCSD(T)": 0.984, "ZBL": 0.953, "Kr–C": 0.983, "Molière": 1.14}, "formulas'_errors_in_%_of_r²SCAN's_area": {"ZBL": -3.0, "Kr–C": 0.0, "Molière": 15.9}, "nuclear_stopping": {"Mg on Sr": {"energy_in_the_laboratory_eV": 1277, "eV_Å²": {"r²SCAN": 427.0, "ZBL": 414.0}}, "Sr on Mg": {"energy_in_the_laboratory_eV": 4605, "eV_Å²": {"r²SCAN": 1540.0, "ZBL": 1490.0}}}}, {"energy_eV": 3000, "area_Å²": {"r²SCAN": 0.449, "LDA": 0.447, "PBE0": 0.448, "ωB97M-V": 0.449, "Hartree–Fock": 0.45, "MP2": 0.449, "CCSD(T)": 0.449, "ZBL": 0.439, "Kr–C": 0.451, "Molière": 0.486}, "formulas'_errors_in_%_of_r²SCAN's_area": {"ZBL": -2.2, "Kr–C": 0.6, "Molière": 8.4}, "nuclear_stopping": {"Mg on Sr": {"energy_in_the_laboratory_eV": 3832, "eV_Å²": {"r²SCAN": 585.0, "ZBL": 572.0}}, "Sr on Mg": {"energy_in_the_laboratory_eV": 13815, "eV_Å²": {"r²SCAN": 2110.0, "ZBL": 2060.0}}}}]}, "electronic_states": {"about": "In r²SCAN. The screening is the energy as a share of the bare nuclei's repulsion. The spin is the excess of electrons with one spin over those with the other, or 2S. Where S² is well over S(S + 1), the determinant mixes several spin states, and its spin needn't be the true ground state's. Other methods' spins are given where their lowest configuration's differs. A dipole is positive if the second atom's end is. The next configuration's energy is over the lowest's, and is given only where one that was run lies within 1 eV. It has to differ in its numbers of σ, π, δ or φ electrons, or of doubly filled orbitals.", "values": [{"distance_Å": 0.2, "screening": 0.264, "electrons": "22 σ, 20 π, 8 δ", "spin": 0, "S²": 0.0, "highest_filled_level_eV": -4.86, "dipole_D": 2.2, "starts_tried": 4}, {"distance_Å": 0.25, "screening": 0.206, "electrons": "22 σ, 20 π, 8 δ", "spin": 0, "S²": 0.0, "highest_filled_level_eV": -4.94, "dipole_D": 2.55, "starts_tried": 5}, {"distance_Å": 0.3, "screening": 0.161, "electrons": "22 σ, 20 π, 8 δ", "spin": 0, "S²": 0.0, "highest_filled_level_eV": -4.45, "dipole_D": 2.98, "next_configuration_eV": 0.97, "starts_tried": 16}, {"distance_Å": 0.35, "screening": 0.128, "electrons": "22 σ, 20 π, 8 δ", "spin": 0, "S²": 0.0, "highest_filled_level_eV": -3.96, "dipole_D": 3.35, "next_configuration_eV": 0.99, "starts_tried": 14}, {"distance_Å": 0.4, "screening": 0.105, "electrons": "22 σ, 20 π, 8 δ", "spin": 0, "S²": 0.0, "highest_filled_level_eV": -3.73, "dipole_D": 3.58, "starts_tried": 13}, {"distance_Å": 0.45, "screening": 0.087, "electrons": "22 σ, 20 π, 8 δ", "spin": 0, "S²": 0.0, "highest_filled_level_eV": -3.43, "dipole_D": 3.48, "starts_tried": 14}, {"distance_Å": 0.5, "screening": 0.0729, "electrons": "22 σ, 20 π, 8 δ", "spin": 0, "S²": 0.0, "highest_filled_level_eV": -2.8, "dipole_D": 2.71, "starts_tried": 14}, {"distance_Å": 0.6, "screening": 0.0502, "electrons": "23 σ, 20 π, 7 δ", "spin": 2, "S²": 2.0, "highest_filled_level_eV": -2.95, "dipole_D": 2.44, "spin_in_other_methods": {"Hartree–Fock": 4}, "next_configuration_eV": 0.49, "starts_tried": 26}, {"distance_Å": 0.7, "screening": 0.0347, "electrons": "24 σ, 20 π, 6 δ", "spin": 0, "S²": 1.0, "highest_filled_level_eV": -3.86, "dipole_D": 3.58, "spin_in_other_methods": {"LDA": 2, "PBE0": 2, "ωB97M-V": 2, "Hartree–Fock": 4, "MP2": 2, "CCSD(T)": 2}, "next_configuration_eV": 0.31, "starts_tried": 20}, {"distance_Å": 0.8, "screening": 0.0251, "electrons": "24 σ, 20 π, 6 δ", "spin": 0, "S²": 1.0, "highest_filled_level_eV": -3.96, "dipole_D": 3.65, "spin_in_other_methods": {"LDA": 2, "PBE0": 2, "ωB97M-V": 2, "Hartree–Fock": 4, "MP2": 2, "CCSD(T)": 2}, "next_configuration_eV": 0.59, "starts_tried": 20}, {"distance_Å": 0.9, "screening": 0.019, "electrons": "24 σ, 20 π, 6 δ", "spin": 0, "S²": 1.0, "highest_filled_level_eV": -3.31, "dipole_D": 3.51, "spin_in_other_methods": {"LDA": 2, "PBE0": 2, "ωB97M-V": 2, "Hartree–Fock": 2, "MP2": 2, "CCSD(T)": 2}, "next_configuration_eV": 0.56, "starts_tried": 17}, {"distance_Å": 1.0, "screening": 0.0149, "electrons": "24 σ, 20 π, 6 δ", "spin": 0, "S²": 1.0, "highest_filled_level_eV": -2.72, "dipole_D": 3.34, "spin_in_other_methods": {"LDA": 2, "PBE0": 2, "ωB97M-V": 2, "Hartree–Fock": 2, "MP2": 2, "CCSD(T)": 2}, "next_configuration_eV": 0.15, "starts_tried": 18}, {"distance_Å": 1.1, "screening": 0.0117, "electrons": "24 σ, 21 π, 5 δ", "spin": 2, "S²": 2.1, "highest_filled_level_eV": -2.8, "dipole_D": 4.8, "next_configuration_eV": 0.47, "starts_tried": 23}, {"distance_Å": 1.2, "screening": 0.0091, "electrons": "24 σ, 22 π, 4 δ", "spin": 2, "S²": 2.02, "highest_filled_level_eV": -2.96, "dipole_D": 4.98, "next_configuration_eV": 0.15, "starts_tried": 17}, {"distance_Å": 1.3, "screening": 0.00699, "electrons": "24 σ, 22 π, 4 δ", "spin": 2, "S²": 2.03, "highest_filled_level_eV": -2.95, "dipole_D": 4.94, "next_configuration_eV": 0.6, "starts_tried": 16}, {"distance_Å": 1.4, "screening": 0.00537, "electrons": "24 σ, 22 π, 4 δ", "spin": 2, "S²": 2.03, "highest_filled_level_eV": -3.0, "dipole_D": 5.02, "next_configuration_eV": 0.81, "starts_tried": 16}, {"distance_Å": 1.5, "screening": 0.00415, "electrons": "24 σ, 22 π, 4 δ", "spin": 2, "S²": 2.03, "highest_filled_level_eV": -3.05, "dipole_D": 5.18, "next_configuration_eV": 0.85, "starts_tried": 17}, {"distance_Å": 1.6, "screening": 0.00326, "electrons": "24 σ, 22 π, 4 δ", "spin": 2, "S²": 2.04, "highest_filled_level_eV": -3.09, "dipole_D": 5.36, "next_configuration_eV": 0.84, "starts_tried": 18}, {"distance_Å": 1.8, "screening": 0.00211, "electrons": "24 σ, 22 π, 4 δ", "spin": 2, "S²": 2.05, "highest_filled_level_eV": -3.07, "dipole_D": 5.72, "next_configuration_eV": 0.7, "starts_tried": 17}, {"distance_Å": 2.0, "screening": 0.00147, "electrons": "24 σ, 22 π, 4 δ", "spin": 2, "S²": 2.07, "highest_filled_level_eV": -2.91, "dipole_D": 6.13, "next_configuration_eV": 0.45, "starts_tried": 17}, {"distance_Å": 2.2, "screening": 0.00108, "electrons": "24 σ, 22 π, 4 δ", "spin": 2, "S²": 2.08, "highest_filled_level_eV": -2.69, "dipole_D": 6.53, "spin_in_other_methods": {"Hartree–Fock": 0}, "next_configuration_eV": 0.14, "starts_tried": 19}, {"distance_Å": 2.4, "screening": 0.000777, "electrons": "25 σ, 21 π, 4 δ", "spin": 2, "S²": 2.02, "highest_filled_level_eV": -3.19, "dipole_D": 1.81, "spin_in_other_methods": {"Hartree–Fock": 0}, "next_configuration_eV": 0.18, "starts_tried": 17}, {"distance_Å": 2.6, "screening": 0.000524, "electrons": "25 σ, 21 π, 4 δ", "spin": 2, "S²": 2.03, "highest_filled_level_eV": -2.94, "dipole_D": 2.15, "spin_in_other_methods": {"LDA": 0, "ωB97M-V": 0, "Hartree–Fock": 0, "MP2": 0, "CCSD(T)": 0}, "next_configuration_eV": 0.42, "starts_tried": 17}, {"distance_Å": 2.8, "screening": 0.00036, "electrons": "25 σ, 21 π, 4 δ", "spin": 2, "S²": 2.03, "highest_filled_level_eV": -2.75, "dipole_D": 2.53, "spin_in_other_methods": {"LDA": 0, "PBE0": 0, "ωB97M-V": 0, "Hartree–Fock": 0, "MP2": 0, "CCSD(T)": 0}, "next_configuration_eV": 0.14, "starts_tried": 17}, {"distance_Å": 3.0, "screening": 0.000221, "electrons": "26 σ, 20 π, 4 δ", "spin": 0, "S²": 0.05, "highest_filled_level_eV": -3.14, "dipole_D": -0.47, "next_configuration_eV": 0.11, "starts_tried": 17}, {"distance_Å": 3.25, "screening": 5.86e-05, "electrons": "26 σ, 20 π, 4 δ", "spin": 0, "S²": 0.0, "highest_filled_level_eV": -3.21, "dipole_D": -0.3, "next_configuration_eV": 0.39, "starts_tried": 13}, {"distance_Å": 3.5, "screening": -3.59e-05, "electrons": "26 σ, 20 π, 4 δ", "spin": 0, "S²": 0.0, "highest_filled_level_eV": -3.28, "dipole_D": -0.06, "next_configuration_eV": 0.63, "starts_tried": 13}, {"distance_Å": 3.75, "screening": -8.38e-05, "electrons": "26 σ, 20 π, 4 δ", "spin": 0, "S²": 0.0, "highest_filled_level_eV": -3.35, "dipole_D": 0.11, "next_configuration_eV": 0.84, "starts_tried": 12}]}, "convergence_with_the_basis": [{"distance_Å": 0.3, "r²SCAN_eV": {"double_zeta": 3558.7, "triple_zeta": 3530.7, "quadruple_zeta": 3528.8}, "triple_over_quadruple_in_%": 0.1}, {"distance_Å": 0.7, "r²SCAN_eV": {"double_zeta": 327.2, "triple_zeta": 325.3, "quadruple_zeta": 325.0}, "triple_over_quadruple_in_%": 0.1}, {"distance_Å": 1.3, "r²SCAN_eV": {"double_zeta": 35.51, "triple_zeta": 35.31, "quadruple_zeta": 35.25}, "triple_over_quadruple_in_%": 0.2}, {"distance_Å": 2.2, "r²SCAN_eV": {"double_zeta": 3.263, "triple_zeta": 3.218, "quadruple_zeta": 3.173}, "triple_over_quadruple_in_%": 1.4}], "against_VASP": {"about": "How close VASP's PAW files can come. These are other runs than those above: r²SCAN without spin and with Fermi smearing of 0.3 eV, for the pair and its atoms, so that both codes treat spin and occupations alike. The values are free energies. VASP had its PBE-made files, a cubic box of 11 Å and the stated cutoff. Its error is against PySCF with all electrons, and includes those of its frozen cores, its overlapping spheres, its cutoff and its box, and that of PySCF's basis. The box's reached 3.5% in tests with Cs, at 3 eV. VASP's error is given as a percentage only where the all-electron repulsion is over 3 eV. A null is a run that didn't converge or finish, as VASP's may not where its spheres overlap far.", "values": [{"distance_Å": 0.8, "all_electrons_eV": 206.3, "VASP_eV": {"Mg and Sr_sv at 400 eV": 118.9, "Mg_pv and Sr_sv at 500 eV": 245.9, "Mg_sv_GW and Sr_sv_GW at 900 eV": 261.6}, "error_in_%": {"Mg and Sr_sv at 400 eV": -42.3, "Mg_pv and Sr_sv at 500 eV": 19.2, "Mg_sv_GW and Sr_sv_GW at 900 eV": 26.8}}, {"distance_Å": 0.9, "all_electrons_eV": 139.1, "VASP_eV": {"Mg and Sr_sv at 400 eV": 92.29, "Mg_pv and Sr_sv at 500 eV": 177.1, "Mg_sv_GW and Sr_sv_GW at 900 eV": 173.6}, "error_in_%": {"Mg and Sr_sv at 400 eV": -33.6, "Mg_pv and Sr_sv at 500 eV": 27.3, "Mg_sv_GW and Sr_sv_GW at 900 eV": 24.8}}, {"distance_Å": 1.0, "all_electrons_eV": 97.69, "VASP_eV": {"Mg and Sr_sv at 400 eV": 73.21, "Mg_pv and Sr_sv at 500 eV": 126.9, "Mg_sv_GW and Sr_sv_GW at 900 eV": 115.1}, "error_in_%": {"Mg and Sr_sv at 400 eV": -25.1, "Mg_pv and Sr_sv at 500 eV": 29.9, "Mg_sv_GW and Sr_sv_GW at 900 eV": 17.8}}, {"distance_Å": 1.1, "all_electrons_eV": 69.7, "VASP_eV": {"Mg and Sr_sv at 400 eV": 58.14, "Mg_pv and Sr_sv at 500 eV": 87.66, "Mg_sv_GW and Sr_sv_GW at 900 eV": 76.84}, "error_in_%": {"Mg and Sr_sv at 400 eV": -16.6, "Mg_pv and Sr_sv at 500 eV": 25.8, "Mg_sv_GW and Sr_sv_GW at 900 eV": 10.2}}, {"distance_Å": 1.2, "all_electrons_eV": 49.67, "VASP_eV": {"Mg and Sr_sv at 400 eV": 44.93, "Mg_pv and Sr_sv at 500 eV": 58.85, "Mg_sv_GW and Sr_sv_GW at 900 eV": 51.95}, "error_in_%": {"Mg and Sr_sv at 400 eV": -9.5, "Mg_pv and Sr_sv at 500 eV": 18.5, "Mg_sv_GW and Sr_sv_GW at 900 eV": 4.6}}, {"distance_Å": 1.3, "all_electrons_eV": 35.32, "VASP_eV": {"Mg and Sr_sv at 400 eV": 33.76, "Mg_pv and Sr_sv at 500 eV": 39.33, "Mg_sv_GW and Sr_sv_GW at 900 eV": 35.76}, "error_in_%": {"Mg and Sr_sv at 400 eV": -4.4, "Mg_pv and Sr_sv at 500 eV": 11.4, "Mg_sv_GW and Sr_sv_GW at 900 eV": 1.3}}, {"distance_Å": 1.4, "all_electrons_eV": 25.24, "VASP_eV": {"Mg and Sr_sv at 400 eV": 25.0, "Mg_pv and Sr_sv at 500 eV": 26.81, "Mg_sv_GW and Sr_sv_GW at 900 eV": 25.22}, "error_in_%": {"Mg and Sr_sv at 400 eV": -0.9, "Mg_pv and Sr_sv at 500 eV": 6.2, "Mg_sv_GW and Sr_sv_GW at 900 eV": -0.1}}, {"distance_Å": 1.5, "all_electrons_eV": 18.26, "VASP_eV": {"Mg and Sr_sv at 400 eV": 18.46, "Mg_pv and Sr_sv at 500 eV": 18.9, "Mg_sv_GW and Sr_sv_GW at 900 eV": 18.24}, "error_in_%": {"Mg and Sr_sv at 400 eV": 1.1, "Mg_pv and Sr_sv at 500 eV": 3.5, "Mg_sv_GW and Sr_sv_GW at 900 eV": -0.1}}, {"distance_Å": 1.6, "all_electrons_eV": 13.46, "VASP_eV": {"Mg and Sr_sv at 400 eV": 13.73, "Mg_pv and Sr_sv at 500 eV": 13.78, "Mg_sv_GW and Sr_sv_GW at 900 eV": 13.5}, "error_in_%": {"Mg and Sr_sv at 400 eV": 2.0, "Mg_pv and Sr_sv at 500 eV": 2.4, "Mg_sv_GW and Sr_sv_GW at 900 eV": 0.3}}, {"distance_Å": 1.8, "all_electrons_eV": 7.771, "VASP_eV": {"Mg and Sr_sv at 400 eV": 7.903, "Mg_pv and Sr_sv at 500 eV": 7.889, "Mg_sv_GW and Sr_sv_GW at 900 eV": 7.815}, "error_in_%": {"Mg and Sr_sv at 400 eV": 1.7, "Mg_pv and Sr_sv at 500 eV": 1.5, "Mg_sv_GW and Sr_sv_GW at 900 eV": 0.6}}, {"distance_Å": 2.0, "all_electrons_eV": 4.773, "VASP_eV": {"Mg and Sr_sv at 400 eV": 4.815, "Mg_pv and Sr_sv at 500 eV": 4.826, "Mg_sv_GW and Sr_sv_GW at 900 eV": 4.799}, "error_in_%": {"Mg and Sr_sv at 400 eV": 0.9, "Mg_pv and Sr_sv at 500 eV": 1.1, "Mg_sv_GW and Sr_sv_GW at 900 eV": 0.5}}]}, "notes_on_the_results": {"doubts": ["At 1.2, 1.3, 1.4, 1.5, 1.6, 1.8, 2 Å a coupled-cluster amplitude is over 0.25, so one determinant describes the pair poorly, and MP2 and CCSD(T) are less sure there."]}, "run_times": ["a free atom's levels in PySCF, in r²SCAN and then Hartree–Fock, to choose its frozen core, 2 runs (1 atoms): 2 to 3 s each on 16 vCPUs (AMD EPYC).", "all-electron runs of a free atom in PySCF: a search of its configurations in r²SCAN, and then LDA, PBE0, ωB97M-V, Hartree–Fock, MP2 and CCSD(T), 2 runs (1 atoms): 10 to 43 s each on 16 vCPUs (AMD EPYC).", "all-electron runs of the pair at each distance in PySCF: a search of its configurations in r²SCAN, and then LDA, PBE0, ωB97M-V, Hartree–Fock, MP2 and CCSD(T) (2 atoms): 3,674 s on 32 vCPUs (AMD EPYC).", "a search of the pair's configurations, in all-electron Hartree–Fock in PySCF (2 atoms): 1,597 s on 16 vCPUs (Intel Xeon).", "all-electron r²SCAN single points without spin in PySCF, of the pair and its atoms (2 atoms): 35 s on 16 vCPUs (AMD EPYC)."]}